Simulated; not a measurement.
{"formula": "Y2Ti2O7", "space_group": "Fd-3m", "property": "relaxed structure and ground state", "method": {"name": "r²SCAN0", "program": "dft", "in_general": "The crystal is relaxed with density functional theory in a plane-wave PAW code, using r²SCAN0, a hybrid of r²SCAN with a quarter of exact exchange, with spin. DFT starts from a learned potential's guess (PET-MAD or PET-OMat) where that lies near the starting structure, and from the starting structure too where the guess goes far. A few collinear magnetic orders are tried wherever a moment survives, and the relaxation keeps the starting symmetry unless such an order lowers it. All this is at 0 K, for perfectly ordered crystals, without zero-point energy, spin–orbit coupling, a Hubbard U or long-range dispersion forces. Here r²SCAN relaxes each crystal first and searches its magnetic orders. r²SCAN0 then relaxes it again on a coarser k-mesh, and its energy is corrected to the usual mesh by the change that r²SCAN shows between the two. In HSE06, where we tested it, that leaves an error of about 2 meV per atom in an insulator, and up to 20 in a metal. Where both functionals give a crystal no moments and a gap of over 0.15 eV, and r²SCAN shows that the coarser mesh displaces its structure, that is corrected in the same way."}, "structure": {"origin_choice": 2, "cell": {"a": 10.037}, "sites": [["Y", "16c", 0, 0, 0], ["Ti", "16d", 0.5, 0.5, 0.5], ["O", "8a", 0.125, 0.125, 0.125], ["O", "48f", 0.4209, 0.125, 0.125]], "relaxed_in": "r²SCAN0", "starting_structure": "a measured one from the Crystallography Open Database", "before_relaxation": {"space_group": "Fd-3m", "origin_choice": 2, "cell": {"a": 10.099}, "sites": [["Y", "16c", 0, 0, 0], ["Ti", "16d", 0.5, 0.5, 0.5], ["O", "8a", 0.125, 0.125, 0.125], ["O", "48f", 0.4247, 0.125, 0.125]]}}, "values": {"volume_Å3_per_atom": 11.49, "density_g_per_cm3": 5.06, "band_gap_eV": 5.67, "least_direct_gap_eV": 5.67, "magnetic_order": "none"}, "measured": ["Measured at 293 K: a = 10.099 Å (Chtoun et al., European Journal of Solid State and Inorganic Chemistry 34, 553, 1997; COD 4030878). The relaxed volume is 1.8% smaller. In the measured cell, the relaxed fractional coordinates put every atom within 0.04 Å of its measured place."], "notes_on_the_results": {"notes": ["Relaxed Y₂Ti₂O₇: space group Fd-3m, 22 atoms in the primitive cell, 11.49 Å³ per atom, 5.06 g/cm³", "Neighbours: Y has 8 O (2 at 2.17 and 6 at 2.47 Å, the nearest two 180° apart). Ti has 6 O at 1.94 Å [TiO₆ octahedron, angles 84 to 96°]. O1 has 4 Y at 2.17 Å. O2 has 2 Ti at 1.94 Å (132° apart) and 2 Y at 2.47 Å. The shortest Y–Y distance is 3.55 Å, Y–Ti 3.55 Å and Ti–Ti 3.55 Å.", "Formation energy: −3.731 eV per atom, from hcp Y (space group P6_3/mmc, antiferromagnetic in the lowest state that our search found in r²SCAN0, unlike the real metal), ω-Ti (space group P6/mmm; r²SCAN0 puts this form 25 meV per atom lower than hcp Ti) and O₂ molecules.", "Magnetism: no moments.", "r²SCAN had relaxed the crystal to 11.69 Å³ per atom.", "Band gap (r²SCAN0): 5.67 eV, direct, at Γ. The valence bands are as high at X, to within 0.01 eV. On this structure r²SCAN's gap is 3.37 eV, and direct."]}, "run_times": {"this_calculation": ["r²SCAN single point, 4 runs (22 atoms): from 5 s (16 k-points) to 34 s (4×4×4 k-mesh, spin-polarised) on 4 vCPUs, summing to 65 s.", "r²SCAN relaxation (22 atoms, 4×4×4 k-mesh, 4 steps): 37 s on 4 vCPUs (Intel Xeon).", "r²SCAN0 relaxation (22 atoms, 16 k-points, 4 steps): 75 s on 16 vCPUs (AMD EPYC).", "r²SCAN single point with band energies, 2 runs (22 atoms, 4×4×4 k-mesh): 10 s (bands at 5 k-points) and 11 s (bands at 20 k-points) on 4 vCPUs.", "r²SCAN0 single point with band energies (22 atoms, 3×3×3 k-mesh, bands at 3 k-points): 34 s on 16 vCPUs (AMD EPYC).", "Together these used 37 vCPU-minutes."]}}